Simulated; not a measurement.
{"series": "X–H + NH₃ → X–NH₂ + H₂ (X is the site's own atom), at the dangling bond that H102 leaves in a stack of HfO₂/SiO₂ on Si(001), and in stacks of the same bonding, by the channel's share of Ge", "what_changes": "the channel's share of Ge", "about": "These values are gathered from the members' own records, and the series may have further members that aren't given here. A pair of members is compared in the methods that have both. The methods disagree on it if two put it in opposite orders, each by more than any stated margin, and it's otherwise too close to tell if one is within that margin. Signs are counted likewise. A percentage is null where the mean size is within the margin. Agreement between methods doesn't show that they're right.", "quantities": [{"quantity": "the barrier from the start, in eV", "methods_and_checks": ["Plane-wave PAW DFT, with waves that fade out about a cutoff of 510 eV and end at 561, the one k-point (¼, ¼, ¼) and 0.01 eV of Gaussian smearing. A learned potential proposed each route, and r²SCAN and HSE06 each relaxed its ends and its elastic band, unless a member's note says otherwise. The other hybrids are single points on HSE06's path, and the other functionals on r²SCAN's. Each member has its own lowest route, so the partner atoms can differ, as well as what the series changes. A route has a start and an end. Each is this route's own local minimum, with the reactants or the products side by side, and their lowest form can lie well under it. Against 10 measured activation energies of H₂'s reaction with dangling bonds and of the H's loss, with zero-point terms, HSE06 was 0.35 eV off on average (16% of their size). That missed our marks, but beat predicting no change between like cases. The others' mean misses were: HISS 0.36 eV (17%), r²SCAN 0.39 eV (18%). At the Si and Ge of a channel, its barriers counted from H₂ in the gas were on average 0.33 eV too low (21%), and its energies to free an H atom 0.48 eV too high (18%). Some of the measured barriers count from H₂ dissolved in the oxide, which could move that first error by 0.1 eV (6%) either way. Those are all in Si, SiGe, SiC or SiO₂, and no other material's, passivant's or step's energy was checked."], "members": [{"member": "0%: a dangling bond on Si, backed by two Si and one O, with Si", "note": "In r²SCAN the program warned that an end may lie above its minimum, which would make the barrier from it too low.", "HSE06": 1.43, "HISS": 1.72, "r²SCAN": 1.4, "r²SCAN+rVV10": 1.39, "RPBE": 1.12}, {"member": "25%: a dangling bond on Si, backed by one Ge, one O and one Si, with Si₀.₇₅Ge₀.₂₅", "note": "In HSE06 the molecule starts bonded to Hf140, 1.70 eV under the separated parts, so the barrier from the start includes freeing it from there. In HSE06 and r²SCAN the program warned that an end may lie above its minimum, which would make the barrier from it too low. In HSE06 the path passes a well of at least 0.36 eV, so it is more than one step, and only one of its tops was climbed. In HSE06 the path dips at least 0.07 eV under its end on that side of the top, so the barrier from that dip is higher. In r²SCAN another route's end, with the products placed otherwise, lies 0.47 eV under this one's, so the barrier from there is that much higher.", "HSE06": 3.78, "HISS": 3.99, "r²SCAN": 3.7, "r²SCAN+rVV10": 3.66, "RPBE": 3.75}], "agreement": {"margin": 0.05, "all methods": {"on_each_member's_sign": {"agree": 2, "disagree": 0}, "on_each_pair's_order": {"agree": 1, "disagree": 0}}, "HISS against HSE06": {"on_each_member's_sign": {"agree": 2, "disagree": 0}, "on_each_pair's_order": {"agree": 1, "disagree": 0}, "mean_difference": 0.25, "mean_absolute_difference_as_percent_of_the_mean_size": 9.6, "mean_absolute_difference_in_changes_between_members_as_percent_of_their_mean_size": 3.4}, "r²SCAN against HSE06": {"on_each_member's_sign": {"agree": 2, "disagree": 0}, "on_each_pair's_order": {"agree": 1, "disagree": 0}, "mean_difference": -0.055, "mean_absolute_difference_as_percent_of_the_mean_size": 2.1, "mean_absolute_difference_in_changes_between_members_as_percent_of_their_mean_size": 2.1}, "r²SCAN+rVV10 against HSE06": {"on_each_member's_sign": {"agree": 2, "disagree": 0}, "on_each_pair's_order": {"agree": 1, "disagree": 0}, "mean_difference": -0.08, "mean_absolute_difference_as_percent_of_the_mean_size": 3.1, "mean_absolute_difference_in_changes_between_members_as_percent_of_their_mean_size": 3.4}, "RPBE against HSE06": {"on_each_member's_sign": {"agree": 2, "disagree": 0}, "on_each_pair's_order": {"agree": 1, "disagree": 0}, "mean_difference": -0.17, "mean_absolute_difference_as_percent_of_the_mean_size": 6.5, "mean_absolute_difference_in_changes_between_members_as_percent_of_their_mean_size": 11.9}}}, {"quantity": "the reverse barrier, in eV", "methods_and_checks": ["Plane-wave PAW DFT, with waves that fade out about a cutoff of 510 eV and end at 561, the one k-point (¼, ¼, ¼) and 0.01 eV of Gaussian smearing. A learned potential proposed each route, and r²SCAN and HSE06 each relaxed its ends and its elastic band, unless a member's note says otherwise. The other hybrids are single points on HSE06's path, and the other functionals on r²SCAN's. Each member has its own lowest route, so the partner atoms can differ, as well as what the series changes. A route has a start and an end. Each is this route's own local minimum, with the reactants or the products side by side, and their lowest form can lie well under it. Against 10 measured activation energies of H₂'s reaction with dangling bonds and of the H's loss, with zero-point terms, HSE06 was 0.35 eV off on average (16% of their size). That missed our marks, but beat predicting no change between like cases. The others' mean misses were: HISS 0.36 eV (17%), r²SCAN 0.39 eV (18%). At the Si and Ge of a channel, its barriers counted from H₂ in the gas were on average 0.33 eV too low (21%), and its energies to free an H atom 0.48 eV too high (18%). Some of the measured barriers count from H₂ dissolved in the oxide, which could move that first error by 0.1 eV (6%) either way. Those are all in Si, SiGe, SiC or SiO₂, and no other material's, passivant's or step's energy was checked."], "members": [{"member": "0%: a dangling bond on Si, backed by two Si and one O, with Si", "note": "In r²SCAN the program warned that an end may lie above its minimum, which would make the barrier from it too low.", "HSE06": 1.45, "HISS": 1.71, "r²SCAN": 1.46, "r²SCAN+rVV10": 1.46, "RPBE": 1.2}, {"member": "25%: a dangling bond on Si, backed by one Ge, one O and one Si, with Si₀.₇₅Ge₀.₂₅", "note": "In HSE06 the molecule starts bonded to Hf140, 1.70 eV under the separated parts, so the barrier from the start includes freeing it from there. In HSE06 and r²SCAN the program warned that an end may lie above its minimum, which would make the barrier from it too low. In HSE06 the path passes a well of at least 0.36 eV, so it is more than one step, and only one of its tops was climbed. In HSE06 the path dips at least 0.07 eV under its end on that side of the top, so the barrier from that dip is higher. In r²SCAN another route's end, with the products placed otherwise, lies 0.47 eV under this one's, so the barrier from there is that much higher.", "HSE06": 1.04, "HISS": 1.17, "r²SCAN": 0.97, "r²SCAN+rVV10": 0.94, "RPBE": 0.94}], "agreement": {"margin": 0.05, "all methods": {"on_each_member's_sign": {"agree": 2, "disagree": 0}, "on_each_pair's_order": {"agree": 1, "disagree": 0}}, "HISS against HSE06": {"on_each_member's_sign": {"agree": 2, "disagree": 0}, "on_each_pair's_order": {"agree": 1, "disagree": 0}, "mean_difference": 0.195, "mean_absolute_difference_as_percent_of_the_mean_size": 15.7, "mean_absolute_difference_in_changes_between_members_as_percent_of_their_mean_size": 31.7}, "r²SCAN against HSE06": {"on_each_member's_sign": {"agree": 2, "disagree": 0}, "on_each_pair's_order": {"agree": 1, "disagree": 0}, "mean_difference": -0.03, "mean_absolute_difference_as_percent_of_the_mean_size": 3.2, "mean_absolute_difference_in_changes_between_members_as_percent_of_their_mean_size": 19.5}, "r²SCAN+rVV10 against HSE06": {"on_each_member's_sign": {"agree": 2, "disagree": 0}, "on_each_pair's_order": {"agree": 1, "disagree": 0}, "mean_difference": -0.045, "mean_absolute_difference_as_percent_of_the_mean_size": 4.4, "mean_absolute_difference_in_changes_between_members_as_percent_of_their_mean_size": 26.8}, "RPBE against HSE06": {"on_each_member's_sign": {"agree": 2, "disagree": 0}, "on_each_pair's_order": {"agree": 1, "disagree": 0}, "mean_difference": -0.175, "mean_absolute_difference_as_percent_of_the_mean_size": 14.1, "mean_absolute_difference_in_changes_between_members_as_percent_of_their_mean_size": 36.6}}}, {"quantity": "the reaction energy, in eV", "methods_and_checks": ["Plane-wave PAW DFT, with waves that fade out about a cutoff of 510 eV and end at 561, the one k-point (¼, ¼, ¼) and 0.01 eV of Gaussian smearing. A learned potential proposed each route, and r²SCAN and HSE06 each relaxed its ends and its elastic band, unless a member's note says otherwise. The other hybrids are single points on HSE06's path, and the other functionals on r²SCAN's. Each member has its own lowest route, so the partner atoms can differ, as well as what the series changes. A route has a start and an end. Each is this route's own local minimum, with the reactants or the products side by side, and their lowest form can lie well under it. Against 10 measured activation energies of H₂'s reaction with dangling bonds and of the H's loss, with zero-point terms, HSE06 was 0.35 eV off on average (16% of their size). That missed our marks, but beat predicting no change between like cases. The others' mean misses were: HISS 0.36 eV (17%), r²SCAN 0.39 eV (18%). At the Si and Ge of a channel, its barriers counted from H₂ in the gas were on average 0.33 eV too low (21%), and its energies to free an H atom 0.48 eV too high (18%). Some of the measured barriers count from H₂ dissolved in the oxide, which could move that first error by 0.1 eV (6%) either way. Those are all in Si, SiGe, SiC or SiO₂, and no other material's, passivant's or step's energy was checked."], "members": [{"member": "0%: a dangling bond on Si, backed by two Si and one O, with Si", "note": "In r²SCAN the program warned that an end may lie above its minimum, which would make the barrier from it too low.", "HSE06": -0.02, "HISS": 0.01, "r²SCAN": -0.06, "r²SCAN+rVV10": -0.08, "RPBE": -0.08}, {"member": "25%: a dangling bond on Si, backed by one Ge, one O and one Si, with Si₀.₇₅Ge₀.₂₅", "note": "In HSE06 the molecule starts bonded to Hf140, 1.70 eV under the separated parts, so the barrier from the start includes freeing it from there. In HSE06 and r²SCAN the program warned that an end may lie above its minimum, which would make the barrier from it too low. In HSE06 the path passes a well of at least 0.36 eV, so it is more than one step, and only one of its tops was climbed. In HSE06 the path dips at least 0.07 eV under its end on that side of the top, so the barrier from that dip is higher. In r²SCAN another route's end, with the products placed otherwise, lies 0.47 eV under this one's, so the barrier from there is that much higher.", "HSE06": 2.73, "HISS": 2.83, "r²SCAN": 2.73, "r²SCAN+rVV10": 2.72, "RPBE": 2.8}], "agreement": {"margin": 0.05, "all methods": {"on_each_member's_sign": {"agree": 1, "disagree": 0, "too_close_to_tell": 1}, "on_each_pair's_order": {"agree": 1, "disagree": 0}}, "HISS against HSE06": {"on_each_member's_sign": {"agree": 1, "disagree": 0, "too_close_to_tell": 1}, "on_each_pair's_order": {"agree": 1, "disagree": 0}, "mean_difference": 0.065, "mean_absolute_difference_as_percent_of_the_mean_size": 4.7, "mean_absolute_difference_in_changes_between_members_as_percent_of_their_mean_size": 2.5}, "r²SCAN against HSE06": {"on_each_member's_sign": {"agree": 1, "disagree": 0, "too_close_to_tell": 1}, "on_each_pair's_order": {"agree": 1, "disagree": 0}, "mean_difference": -0.02, "mean_absolute_difference_as_percent_of_the_mean_size": 1.5, "mean_absolute_difference_in_changes_between_members_as_percent_of_their_mean_size": 1.5}, "r²SCAN+rVV10 against HSE06": {"on_each_member's_sign": {"agree": 1, "disagree": 0, "too_close_to_tell": 1}, "on_each_pair's_order": {"agree": 1, "disagree": 0}, "mean_difference": -0.035, "mean_absolute_difference_as_percent_of_the_mean_size": 2.5, "mean_absolute_difference_in_changes_between_members_as_percent_of_their_mean_size": 1.8}, "RPBE against HSE06": {"on_each_member's_sign": {"agree": 1, "disagree": 0, "too_close_to_tell": 1}, "on_each_pair's_order": {"agree": 1, "disagree": 0}, "mean_difference": 0.005, "mean_absolute_difference_as_percent_of_the_mean_size": 4.7, "mean_absolute_difference_in_changes_between_members_as_percent_of_their_mean_size": 4.7}}}, {"quantity": "the top's height over the separated reactants, with the site neutral, any molecule in the gas and any carrier at the band edge of the material that each member names, in eV", "methods_and_checks": ["Plane-wave PAW DFT, with waves that fade out about a cutoff of 510 eV and end at 561, the one k-point (¼, ¼, ¼) and 0.01 eV of Gaussian smearing. A learned potential proposed each route, and r²SCAN and HSE06 each relaxed its ends and its elastic band, unless a member's note says otherwise. The other hybrids are single points on HSE06's path, and the other functionals on r²SCAN's. Each member has its own lowest route, so the partner atoms can differ, as well as what the series changes. A route has a start and an end. Each is this route's own local minimum, with the reactants or the products side by side, and their lowest form can lie well under it. Against 10 measured activation energies of H₂'s reaction with dangling bonds and of the H's loss, with zero-point terms, HSE06 was 0.35 eV off on average (16% of their size). That missed our marks, but beat predicting no change between like cases. The others' mean misses were: HISS 0.36 eV (17%), r²SCAN 0.39 eV (18%). At the Si and Ge of a channel, its barriers counted from H₂ in the gas were on average 0.33 eV too low (21%), and its energies to free an H atom 0.48 eV too high (18%). Some of the measured barriers count from H₂ dissolved in the oxide, which could move that first error by 0.1 eV (6%) either way. Those are all in Si, SiGe, SiC or SiO₂, and no other material's, passivant's or step's energy was checked."], "members": [{"member": "0%: a dangling bond on Si, backed by two Si and one O, with Si", "note": "In r²SCAN the program warned that an end may lie above its minimum, which would make the barrier from it too low.", "HSE06": 2.05, "HISS": 2.24, "r²SCAN": 1.8, "r²SCAN+rVV10": 1.53, "RPBE": 2.37}, {"member": "25%: a dangling bond on Si, backed by one Ge, one O and one Si, with Si₀.₇₅Ge₀.₂₅", "note": "In HSE06 the molecule starts bonded to Hf140, 1.70 eV under the separated parts, so the barrier from the start includes freeing it from there. In HSE06 and r²SCAN the program warned that an end may lie above its minimum, which would make the barrier from it too low. In HSE06 the path passes a well of at least 0.36 eV, so it is more than one step, and only one of its tops was climbed. In HSE06 the path dips at least 0.07 eV under its end on that side of the top, so the barrier from that dip is higher. In r²SCAN another route's end, with the products placed otherwise, lies 0.47 eV under this one's, so the barrier from there is that much higher.", "HSE06": 2.07, "HISS": 2.17, "r²SCAN": 1.81, "r²SCAN+rVV10": 1.52, "RPBE": 2.49}], "agreement": {"margin": 0.05, "all methods": {"on_each_member's_sign": {"agree": 2, "disagree": 0}, "on_each_pair's_order": {"agree": 0, "disagree": 1}}, "HISS against HSE06": {"on_each_member's_sign": {"agree": 2, "disagree": 0}, "on_each_pair's_order": {"agree": 0, "disagree": 0, "too_close_to_tell": 1}, "mean_difference": 0.145, "mean_absolute_difference_as_percent_of_the_mean_size": 7.0, "mean_absolute_difference_in_changes_between_members_as_percent_of_their_mean_size": null}, "r²SCAN against HSE06": {"on_each_member's_sign": {"agree": 2, "disagree": 0}, "on_each_pair's_order": {"agree": 0, "disagree": 0, "too_close_to_tell": 1}, "mean_difference": -0.255, "mean_absolute_difference_as_percent_of_the_mean_size": 12.4, "mean_absolute_difference_in_changes_between_members_as_percent_of_their_mean_size": null}, "r²SCAN+rVV10 against HSE06": {"on_each_member's_sign": {"agree": 2, "disagree": 0}, "on_each_pair's_order": {"agree": 0, "disagree": 0, "too_close_to_tell": 1}, "mean_difference": -0.535, "mean_absolute_difference_as_percent_of_the_mean_size": 26.0, "mean_absolute_difference_in_changes_between_members_as_percent_of_their_mean_size": null}, "RPBE against HSE06": {"on_each_member's_sign": {"agree": 2, "disagree": 0}, "on_each_pair's_order": {"agree": 0, "disagree": 0, "too_close_to_tell": 1}, "mean_difference": 0.37, "mean_absolute_difference_as_percent_of_the_mean_size": 18.0, "mean_absolute_difference_in_changes_between_members_as_percent_of_their_mean_size": null}}}]}